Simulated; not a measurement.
{"formula": "Y5Rh6In", "space_group": "Immm", "property": "optical response and colour of a metal", "method": {"name": "r²SCAN", "program": "dft", "known_error": "In our tests on 21 metals, its reflectance near 633 nm missed the measured one by 4 percentage points in the median, but by 19 to 28 in copper, TiN and AuAl₂, and in an earlier test by 38 in VN."}, "notes": ["The spectrum is that of independent particles, without local fields or spin–orbit coupling. The free electrons' damping isn't calculated, but taken as 0.1 eV. The transitions between bands are smeared by 0.1 eV, and their lifetimes, which would smooth peaks and dips, are left out.", "A reflectance is a flat surface's at normal incidence, and the colour is that of its mirror reflection in daylight. They and ε are means over polarisations. The film is free-standing and has that mean ε, and the sunlight is AM1.5G. The sphere is far smaller than the wavelength, and a value for a range is a mean over photon energy. The dip is the lowest clear local minimum from 390 to 750 nm, and its place is only rough.", "The lowest plasmon is taken as the first energy at which ε₁ rises through zero with an ε₂ under 2, or under 5 if that zero is sharp. The strongest peak of energy loss can lie far higher. Over 8 eV ε₁ often grazes zero, so the plasmon can be many eV wide, and another zero could have counted. Its energy hasn't been tested against measurement."], "values": {"unscreened_plasma_energy_of_free_electrons_eV": 3.67, "least_unscreened_plasma_energy_over_polarisations_eV": 3.28, "polarisation_of_plasmon_and_onset": "along a", "lowest_plasmon_eV": 11.7, "interband_onset_eV": null, "reflectance_percent": {"450 nm": 34, "550 nm": 42, "633 nm": 52, "650 nm": 53}, "permittivity_at_633_nm": {"ε1": -3.5, "ε2": 11}, "dip_in_reflectance": {"wavelength_nm": 450, "reflectance_percent": 34}, "interband_ε2": {"0.5 eV": 88, "0.75 eV": 55, "1 eV": 36, "1.25 eV": 24, "1.5 eV": 17, "2 eV": 11, "3 eV": 9.9, "5 eV": 11}, "plasmonic_quality_−ε1/ε2_at_633_nm": 0.31, "colour_CIELAB": {"L*": 72, "a*": 5, "b*": 11, "C*": 12}, "sunlight_absorbed_by_an_opaque_piece_percent": 42, "daylight_through_a_10_nm_film_percent": 42, "width_of_hyperbolic_range_eV": 0.0, "absorption_of_a_small_sphere_in_water_um2_per_um3": {"400 to 700 nm": 21, "700 to 1350 nm": 6.3}, "mean_interband_ε2_from_800_to_2500_nm": 41}, "structure": {"cell": {"a": 4.768, "b": 6.788, "c": 14.28}, "sites": [["Y", "2a", 0, 0, 0], ["Y", "4i", 0, 0, 0.3432], ["Y", "4j", 0.5, 0, 0.1703], ["Rh", "4h", 0, 0.2555, 0.5], ["Rh", "8l", 0, 0.2498, 0.1654], ["In", "2d", 0.5, 0, 0.5]], "relaxed_in": "r²SCAN", "starting_structure": "a guess, made by putting other elements into another crystal's structure, and relaxing or resizing it with learned potentials"}, "ground_state": {"method": "r²SCAN", "program": "dft", "energy_above_hull_meV_per_atom": 13, "magnetic_order": "none"}, "notes_on_the_results": {"notes": ["The free electrons' plasma energy is 3.67 eV (4.0 along a, 3.3 along b and 3.7 along c). The plasmon is given for light polarised along a, where the crystal conducts best. That polarisation's ε₁ first rises through zero at 2.29 eV, but with an ε₂ of 8.7 that is too damped to count as a plasmon. The lowest zero that is sharp, or has little loss, is the plasmon at 11.70 eV.", "Up to 8 eV, the mean ε₂ of the transitions between bands has a local peak of 12 at 4.8 eV. For light polarised along a, the ε₂ of the transitions between bands is already over 1 at 0.3 eV, the lowest energy that is looked at, so no onset is given. A clear window, in which it stays under 1 just above the plasmon, is looked for only where the plasmon lies under 5 eV.", "At 633 nm, depending on the polarisation, it reflects 49% along a, 53% along b and 53% along c, a contrast of 4 points.", "Between 0.5 and 5 eV, a small sphere of it in water absorbs with its most prominent peak at 2.37 eV, where its cross-section for each volume is 24 μm² per μm³ and ε is 0.31 + 8.8i for the polarisation that absorbs most. By 5 eV that cross-section has risen further, to 47. The sphere's plasmon needs ε₁ near −3.5 and a small ε₂.", "From 2.30 eV to 2.37 eV, ε₁ is negative for one polarisation and positive for another, and that is the widest of several such stretches. But to count as hyperbolic it has to be larger in size than ε₂ in both, and no such range is 0.05 eV wide. Within that stretch it comes nearest at 2.32 eV, where ε is 0.31 + 8.6i along a, −0.37 + 9.8i along b and −0.05 + 8.9i along c."]}, "run_times": {"this_property": ["r²SCAN single point with independent-particle optics (12 atoms, 243 k-points, 210 bands, k·p interpolation between the k-points): 2.8 min on 4 vCPUs (AMD EPYC)."]}}